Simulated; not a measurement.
{"formula": "PbSnTe2", "space_group": "P4/mmm", "property": "infrared spectrum", "method": {"name": "r²SCAN+rVV10, from the harmonic vibrations at Γ and the Born charges, with the response to a field in r²SCAN", "program": "dft", "known_error": "In our tests of r²SCAN on 200 measured infrared and Raman lines of 41 crystals, half of the frequencies were within 1.6% and nine in ten within 7%, soft ones worst, but no intensity was compared with a measurement."}, "notes": ["The lines are at their harmonic, transverse frequencies, and a negative one is imaginary. Stability away from Γ wasn't calculated. Intensities are areas, averaged over directions and for a mole of the formula as it's written. A relative one has the largest as 100. Brackets give the direction of the field that is absorbed. Only the main shares of the kinetic energy are given.", "The remaining notes are on the crystal's structure and ground state.", "Without spin–orbit coupling, the gap in r²SCAN+rVV10 of a compound of Pb, Bi or Po can be far wider than the real one, as it is in PbTe and Bi₂Te₃.", "With spin–orbit coupling a gap in r²SCAN+rVV10 is usually too narrow, so it needn't be nearer the real one than the gap without."], "caution": "Some of these results are doubtful; see the notes after them.", "values": {"infrared_active_lines": 6, "strongest_line_cm-1": null}, "structure": {"cell": {"a": 4.537, "c": 6.414}, "sites": [["Pb", "1a", 0, 0, 0], ["Sn", "1d", 0.5, 0.5, 0.5], ["Te", "1b", 0, 0, 0.5], ["Te", "1c", 0.5, 0.5, 0]], "relaxed_in": "r²SCAN+rVV10", "starting_structure": "an ordered model of a disordered alloy, made by putting other elements into a structure from the Materials Project or the Crystallography Open Database and relaxing it with the learned potential PET-OMat"}, "ground_state": {"method": "r²SCAN+rVV10", "program": "dft", "energy_above_hull_meV_per_atom": 8, "magnetic_order": "none"}, "notes_on_the_results": {"notes": ["In r²SCAN+rVV10 the least direct gap is only 0.13 eV, which is too small for us to rely on the response to a field. So the spectrum's numbers are only as calculated, and the instability is unsure too. None but the number of lines counts as a value.", "By symmetry, the optical modes are 3A2u + 3Eu, seen in infrared spectra alone.", "The mode at 50i cm⁻¹ would give the strongest line if its frequency were real.", "The Born charges, as means over directions and each element's atoms, are 5.99 for Pb, 7.33 for Sn and −6.66 for Te.", "An imaginary frequency means that in r²SCAN+rVV10 the crystal would distort along that vibration. Moving the atoms along the vibration at 50i cm⁻¹ would lower the space group to Amm2 or Pmm2, or further, depending on how its components are combined.", "The highest longitudinal wave lies at 115 cm⁻¹.", "Spin–orbit coupling closes the gap in r²SCAN+rVV10, so these values, which leave it out, may be far off."]}, "run_times": {"this_property": ["r²SCAN+rVV10 finite-difference Γ-point phonons with their ground state (4 atoms, 256 k-points): 15 s on 16 vCPUs (AMD EPYC).", "r²SCAN DFPT permittivity and Born charges with their ground state (4 atoms, 256 k-points, 1,372-point k-mesh for the density and further k-points of its own for the field's response): 3.1 min on 4 vCPUs (AMD EPYC).", "Together these used 17 vCPU-minutes."]}}